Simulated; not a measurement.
{"formula": "Bi10O12(SeO4)3", "space_group": "C2", "property": "point defect", "of": {"defect": "La on Bi's site", "site": ["Bi", "4c", 0.077, 0.4985, 0.5877]}, "method": {"name": "r²SCAN supercell at one k-point, searched from several starting structures in PBEsol, corrected for its size, and set against HSE06's band edges", "program": "VASP 6.6.1, with our DFT code for the band edges and the permittivity, and pydefect 0.10.1 for the correction"}, "notes": ["The band edges are HSE06's, by our DFT code, 3.9 eV apart. Aligned by the mean electrostatic potential, HSE06's valence-band top lies 0.51 eV below r²SCAN's, and its conduction-band bottom 0.29 eV above r²SCAN's, whose gap is 3.10 eV with the supercell's settings. These values leave out spin–orbit coupling, which narrows the ground state's gap by 0.28 eV. Unless it is said below, a deep level stays put while those edges move, so its depth changes by that edge's shift.", "An electron that might trap itself beside it wasn't sought. This La has its usual valence at a charge of 0, so at −2 the last electrons may be trapped on the host's atoms beside it. This La has no valence electron left to give once the defect's charge is 0, so at +4 the further holes are on the host's atoms. Only the nearest neighbours are listed, so longer bonds may be left out.", "The remaining notes are on the crystal's structure and ground state.", "With spin–orbit coupling a gap in r²SCAN is usually too narrow, so it needn't be nearer the real one than the gap without."], "caution": "Some of these results are doubtful; see the notes after them.", "structure": {"cell": {"a": 23.791, "b": 5.706, "c": 8.502, "beta": 97}, "sites": [["Bi", "4c", 0.0347, 0, 0.3156], ["Bi", "4c", 0.077, 0.4985, 0.5877], ["Bi", "4c", 0.1463, 0.4959, 0.2398], ["Bi", "4c", 0.1933, 0.9236, 0.5443], ["Bi", "4c", 0.2412, 0.4961, 0.8152], ["Se", "2a", 0, 0.4875, 0], ["Se", "4c", 0.1304, 0.9728, 0.9177], ["O", "2b", 0, 0.2064, 0.5], ["O", "2b", 0, 0.7231, 0.5], ["O", "4c", 0.0201, 0.3278, 0.8553], ["O", "4c", 0.0526, 0.6543, 0.079], ["O", "4c", 0.0798, 0.9031, 0.7759], ["O", "4c", 0.1007, 0.274, 0.3942], ["O", "4c", 0.1077, 0.7578, 0.4154], ["O", "4c", 0.1127, 0.0972, 0.0794], ["O", "4c", 0.1686, 0.7366, 0.9735], ["O", "4c", 0.1739, 0.1518, 0.8371], ["O", "4c", 0.1771, 0.5726, 0.6336], ["O", "4c", 0.2207, 0.7593, 0.3395], ["O", "4c", 0.2235, 0.2758, 0.3129]], "relaxed_in": "r²SCAN", "starting_structure": "a guess, made by putting other elements into another crystal's structure, and relaxing or resizing it with learned potentials"}, "values": {"stable_charges": null, "transition_levels": null, "formation_energy_with_fermi_level_at_valence_band_top_eV": null, "formation_energy_with_fermi_level_in_mid_gap_eV": null}, "ground_state": {"method": "r²SCAN", "program": "our DFT code", "energy_above_hull_meV_per_atom": 0, "magnetic_order": "none"}, "notes_on_the_results": {"notes": ["Charges from +4 to −2 were calculated, in a supercell of 74 atoms whose images lie 10.2 Å apart. There, at one mean-value k-point, away from Γ, VASP relaxed 27 defect structures with PBEsol, and then, with r²SCAN, the best at each charge that the defect held. A relaxation stops, often at its first step in the second functional, once it is predicted to gain under 4 meV more in the first or 8 meV in the second, and that gain is counted. One that runs out of steps may have up to 50 meV left. The size correction (after Kumagai and Oba) uses a static permittivity of 20 to 44 by axis. Of three sites it is on the one that is lowest at a charge of 0, by 0.04 and 0.61 eV in PBEsol. Its other charges were started only there, and on another site its levels may differ. Of the five sites that Bi has, only three were calculated.", "The defect's levels aren't settled, since at a charge of −2 the whole cell rearranged. Started from the same rearrangement, the perfect supercell gains nothing that matters in PBEsol, so the rearrangement is the defect's own, and reaches too far for this cell.", "The study goes on without counting those runs of the defect, so none of the numbers below is settled. As the Fermi level rises through the gap, the defect's charge goes from +4 to 0, then −2. (+4/0) isn't settled: at a charge of +1, its electron might trap itself in so polar a crystal, and no distortion that would trap it was calculated. The charge of 0 may not be stable at all, since the state at a charge of +1 may lie lower. (0/−2) lies 2.13 eV above the valence-band top and 1.78 eV below the conduction-band bottom. It takes more than one electron at once (negative U), and there the charge −1 lies 0.56 eV higher.", "At a charge of 0, it has 8 O at 2.41 to 2.83 Å, where Bi had 6 O at 2.21 to 2.80 Å. At a charge of −2, it has 8 O at 2.35 to 2.74 Å, where Bi had 6 O at 2.21 to 2.80 Å, and one O atom has moved 2.2 Å off its site. At a charge of +4, it has 8 O at 2.42 to 2.73 Å, where Bi had 6 O at 2.21 to 2.80 Å, and lies 0.3 Å off the site.", "Formation energy, not settled: 0.00 eV with the Fermi level in mid-gap (−2.69 eV at the valence-band top and −3.56 eV at the conduction-band bottom), with chemical potentials, counted from the elements at 0 K, of −8.79 eV for La and −2.31 eV for Bi, in equilibrium with solid Bi₁₄O₂₀(SeO₄) (structure by analogy), solid Bi₂O₂(SeO₃) from the Materials Project and solid La₂O₂(SeO₄) (structure by analogy). By these energies the crystal can't form from O₂ at 1000 K and 1 bar (−1.10 eV for O), so the growth that needs the least of that gas is taken, whether or not it is the best. Where the energy is below zero, the defect would form until it had moved the Fermi level.", "At a charge of 0 and −2 at least one starting structure didn't settle, or rearranged the whole cell, and is left out. Where La has a partly filled d or f shell, its levels are less sure, since r²SCAN misplaces such a shell.", "These further numbers aren't settled. Another state at a charge of −2 isn't counted, since the whole cell rearranged. A state at a charge of +1 isn't counted, since a carrier might trap itself more deeply. If they are counted, then by r²SCAN's own states, at +4, +3, +2, +1, 0, −1 and −2, (+4/0) lies 0.67 eV above the valence-band top, (0/−2) lies 1.91 eV above the valence-band top and the metastable (+2/+1) lies 1.56 eV below the conduction-band bottom. The formation energy in mid-gap is then −0.10 eV, under the conditions of growth that favour the defect most. At a charge of +1 the search for a trapped hole found one that is bound by 0.53 eV, but only 22% of it lies on its leading atom. The distortion that traps the hole costs 0.67 eV, so that its light would peak at 2.71 eV.", "The remaining notes are on the crystal's structure and ground state.", "The ground state's band edges weren't searched for again with spin–orbit coupling, so its gap with that may be too wide.", "Without spin–orbit coupling, a wide gap in r²SCAN of an oxide of Bi is typically within about 10% of the measured edge of absorption."], "on_the_method": {"known_error": "This sort of defect wasn't checked systematically, but donors' levels deeper than 0.1 eV were 0.4 eV from measured ones on average, and anion vacancies' 0.6 eV; formation energies were 0.5 eV off for Schottky and Frenkel pairs, nearly all in halides, and a like calculation of neutral oxygen vacancies was 0.8 eV off."}}, "run_times": {"this_property": ["Our DFT code, r²SCAN single point, 2 runs (37 atoms): 15 s (25 k-points) and 37 s (80 k-points) on 16 vCPUs (AMD EPYC).", "Our DFT code, HSE06 single point with band energies (37 atoms, 15 k-points, bands at 6 k-points): 19 min on 16 vCPUs (Intel Xeon).", "Our DFT code, r²SCAN single point with band energies (37 atoms, 36 k-points, bands at 4 k-points): 30 s on 16 vCPUs (Intel Xeon).", "Our DFT code, r²SCAN DFPT Γ-point phonons, permittivity and Born charges with their ground state (37 atoms, 25 k-points, further k-points of its own for the field's response): 4.6 min on 16 vCPUs (AMD EPYC).", "Our DFT code, r²SCAN DFPT Γ-point phonons with their ground state (37 atoms, 80 k-points): 14 min on 16 vCPUs (AMD EPYC).", "pydefect, finite-size charge corrections, 35 runs: 2 to 5 s each on 4 vCPUs (Intel Xeon), summing to 77 s.", "Its runs, timed or not, include those on the perfect crystal, and any on an element, but not those behind its hull of competing phases."]}}